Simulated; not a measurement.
{"formula": "Zr3N4", "space_group": "Pnma", "property": "orbital make-up of the electronic states", "method": {"name": "r²SCAN, with Löwdin's projections of the states", "program": "our DFT code", "known_error": "In our tests on 61 crystals, our DFT code and VASP agreed within 0.05 eV on a centre and 1 point on a share nine times in ten, but another choice of orbitals often changes a share by 10 to 60% of itself, and typically moves a centre by 0.1 eV, or by 0.3 for an early metal's d and 0.7 for a metal's p."}, "notes": ["Our DFT code projects the states on free atoms' orbitals, made orthogonal by Löwdin's method, and our own script averages over energy, so counts and shares are approximate.", "A shell's centre is the mean energy of the middle 80% of its filled states, over all its element's atoms, and its marks are the means around their 10% and 90% points. Its count includes its share of the bonds, so a formally empty shell has one too.", "What a shell has below the lowest energy that is counted, as in the 2s bands of N, O and F, is left out, so its count can be short.", "Energies are from the valence-band top, and states are counted down to −12 eV. A shell may have gaps between its marks, so its centre is a mean and needn't be a level. Weight in a distant band can pull a mark far out, and the centre too.", "The shares of the highest filled and the lowest empty state are means over any states that are degenerate with them. Those within 0.3 eV can differ, since a flatter band nearby can outweigh that state.", "The rest of the states lies in shells that aren't named, such as most elements' outer s, or in no orbital, as between the atoms. Most metals' empty p shells aren't projected on, so their neighbours' counts and shares take in part of that weight.", "The remaining notes are on the crystal's structure and ground state.", "The gap in r²SCAN is typically 20 to 30% too narrow, by our tests."], "structure": {"cell": {"a": 9.798, "b": 3.282, "c": 10.818}, "sites": [["Zr", "4c", 0.0691, 0.25, 0.1249], ["Zr", "4c", 0.1069, 0.25, 0.5936], ["Zr", "4c", 0.2308, 0.25, 0.8529], ["N", "4c", 0.0059, 0.25, 0.7745], ["N", "4c", 0.2625, 0.25, 0.2151], ["N", "4c", 0.3568, 0.25, 0.4818], ["N", "4c", 0.397, 0.25, 0.9723]], "relaxed_in": "r²SCAN", "starting_structure": "a calculated one from the Materials Project"}, "values": {"filled_shells": {"Zr 4d": {"electrons_per_atom": 2.0, "centre_eV": -3.32, "lower_mark_eV": -4.7, "upper_mark_eV": -1.6}, "N 2p": {"electrons_per_atom": 4.2, "centre_eV": -2.69, "lower_mark_eV": -4.5, "upper_mark_eV": -0.9}}, "shares_within_0.3_eV_of_the_valence_band_top_percent": {"N 2p": 90, "Zr 4d": 6, "the rest": 3}, "shares_within_0.3_eV_of_the_conduction_band_bottom_percent": {"Zr 4d": 79, "N 2p": 18, "the rest": 3}, "shares_of_the_highest_filled_state_percent": {"N 2p": 93, "Zr 4d": 4, "the rest": 3}, "shares_of_the_lowest_empty_state_percent": {"Zr 4d": 83, "N 2p": 15, "the rest": 3}}, "ground_state": {"method": "r²SCAN", "program": "our DFT code", "energy_above_hull_meV_per_atom": 0, "magnetic_order": "none"}, "run_times": {"this_property": ["Our DFT code, r²SCAN single point with density of states (28 atoms, 72 k-points, 510-point k-mesh for the density of states): 39 s on 16 vCPUs (AMD EPYC)."]}}